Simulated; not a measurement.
{"formula": "MgCr2O4", "space_group": "Cmcm", "property": "the elastic constants, and the bulk, shear and Young's moduli, in a hybrid", "method": {"name": "small strains in a hybrid, starting from the crystal as relaxed in B3LYP", "program": "dft", "run_in": "B3LYP", "as_run": ["The DFT code strained the relaxed crystal in B3LYP. Its stresses aren't corrected for its coarse k-mesh, since we make no such correction for a magnetic insulator."], "in_general": "The crystal is strained slightly along each independent direction, in the hybrid that relaxed it and its own magnetic order. Each cell's atoms are relaxed on a coarse k-mesh, and r²SCAN's change of stress on a fine one corrects for that, except in a magnetic or correlated insulator, or where a strain nearly closes r²SCAN's gap. The moduli are Hill's means at 0 K. The DFT code relaxes the crystal and each strained cell's atoms, and gives the stresses. Our own scripts combine them and fit the constants."}, "notes": ["The DFT code strained the relaxed crystal in B3LYP. Its stresses aren't corrected for its coarse k-mesh, since we make no such correction for a magnetic insulator."], "structure": {"cell": {"a": 2.868, "b": 9.552, "c": 9.748}, "sites": [["Mg", "4c", 0, 0.1116, 0.25], ["Cr", "8f", 0, 0.3677, 0.0714], ["O", "4a", 0, 0, 0], ["O", "4c", 0, 0.4625, 0.25], ["O", "8f", 0, 0.2706, 0.6133]], "relaxed_in": "B3LYP", "starting_structure": "a calculated one from the Materials Project"}, "values": {"bulk_modulus_in_GPa": 192, "shear_modulus_in_GPa": 95, "Young's_modulus_in_GPa": 244}, "notes_on_the_results": {"notes": ["Elastic constants in GPa (atoms relaxed under strains of about 1%, x along a and y in the plane of a and b, averaged over magnetic domains): C₁₁ = 394, C₁₂ = 104, C₁₃ = 66.9, C₂₂ = 373, C₂₃ = 129, C₃₃ = 366, C₄₄ = 131, C₅₅ = 36.3, C₆₆ = 92.3.", "A polycrystal, by Hill's mean: bulk modulus 192 GPa, shear modulus 94.9 GPa, Young's modulus 244 GPa, Poisson's ratio 0.29."]}, "run_times": {"this_calculation": ["B3LYP relaxation in a fixed cell for the elastic constants, 9 runs (28 atoms, 24 k-points, spin-polarised): from 44 s (3 steps) to 2.2 min (5 steps) on 16 vCPUs, summing to 10 min."]}}